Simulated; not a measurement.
{"formula": "YMg3", "space_group": "Fm-3m", "property": "optical response and colour of a metal", "method": {"name": "r²SCAN", "program": "dft", "known_error": "In our tests on 21 metals, its reflectance near 633 nm missed the measured one by 4 percentage points in the median, but by 19 to 28 in copper, TiN and AuAl₂, and in an earlier test by 38 in VN."}, "notes": ["The spectrum is that of independent particles, without local fields or spin–orbit coupling. The free electrons' damping isn't calculated, but taken as 0.1 eV. The transitions between bands are smeared by 0.1 eV, and their lifetimes, which would smooth peaks and dips, are left out.", "A reflectance is a flat surface's at normal incidence, and the colour is that of its mirror reflection in daylight. They and ε are means over polarisations. The film is free-standing and has that mean ε, and the sunlight is AM1.5G. The sphere is far smaller than the wavelength, and a value for a range is a mean over photon energy. The dip is the lowest clear local minimum from 390 to 750 nm, and its place is only rough.", "The lowest plasmon is taken as the first energy at which ε₁ rises through zero with an ε₂ under 2, or under 5 if that zero is sharp. The strongest peak of energy loss can lie far higher. Over 8 eV ε₁ often grazes zero, so the plasmon can be many eV wide, and another zero could have counted. Its energy hasn't been tested against measurement."], "caution": "The crystal's structure or ground state is in some doubt; see the notes after the results.", "values": {"unscreened_plasma_energy_of_free_electrons_eV": 4.67, "lowest_plasmon_eV": 11.26, "interband_onset_eV": null, "reflectance_percent": {"450 nm": 52, "550 nm": 62, "633 nm": 56, "650 nm": 55}, "permittivity_at_633_nm": {"ε1": -2.5, "ε2": 20}, "dip_in_reflectance": {"wavelength_nm": 460, "reflectance_percent": 49}, "interband_ε2": {"0.5 eV": 6.3, "0.75 eV": 14, "1 eV": 34, "1.25 eV": 44, "1.5 eV": 25, "2 eV": 20, "3 eV": 13, "5 eV": 3.9}, "plasmonic_quality_−ε1/ε2_at_633_nm": 0.13, "colour_CIELAB": {"L*": 82, "a*": -5, "b*": 6, "C*": 8}, "sunlight_absorbed_by_an_opaque_piece_percent": 39, "daylight_through_a_10_nm_film_percent": 24, "absorption_of_a_small_sphere_in_water_um2_per_um3": {"400 to 700 nm": 17, "700 to 1350 nm": 4.8}, "mean_interband_ε2_from_800_to_2500_nm": 27}, "structure": {"cell": {"a": 7.313}, "sites": [["Y", "4a", 0, 0, 0], ["Mg", "4b", 0.5, 0.5, 0.5], ["Mg", "8c", 0.25, 0.25, 0.25]], "relaxed_in": "r²SCAN", "starting_structure": "a calculated one from the Open Quantum Materials Database"}, "ground_state": {"method": "r²SCAN", "program": "dft", "energy_above_hull_meV_per_atom": 0, "magnetic_order": "none"}, "notes_on_the_results": {"notes": ["The mean ε₁ first rises through zero at 0.74 eV, but with an ε₂ of 19 that is too damped to count as a plasmon. The lowest zero that is sharp, or has little loss, is the plasmon at 11.26 eV.", "Up to 8 eV, the mean ε₂ of the transitions between bands has a local peak of 47 at 1.2 eV. It is already over 1 at 0.3 eV, the lowest energy that is looked at, so no onset is given. A clear window, in which it stays under 1 just above the plasmon, is looked for only where the plasmon lies under 5 eV.", "Between 0.5 and 5 eV, a small sphere of it in water absorbs with its most prominent peak at 2.60 eV, where its cross-section for each volume is 25 μm² per μm³ and ε is −3.6 + 11i. By 5 eV that cross-section has risen further, to 127. The sphere's plasmon needs ε₁ near −3.5 and a small ε₂.", "The remaining notes are on the crystal's structure and ground state.", "Learned potentials relaxed some other structures of this formula and put them higher, and DFT didn't calculate them, so one may still be lower."]}, "run_times": {"this_property": ["r²SCAN single point with independent-particle optics (4 atoms, 9×9×9 k-mesh, 33 empty bands, k·p interpolation between the k-points): 62 s on 4 vCPUs (AMD EPYC)."]}}